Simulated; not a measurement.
{"material": "amorphous SiO₂/largely crystalline HfO₂ with an oxide layer of 75% Ce and 25% Nb", "family": "dipole layers between amorphous silica and largely crystalline hafnia", "design": {"dopant": "Nb", "codopant": "Ce", "share": 75}, "added_cations_1e14_per_cm2": {"Ce": 5.44, "Nb": 1.81}, "method": "Learned potentials made this structure. NEP89 quenched the two films, and PET-MAD relaxed them, and then, with every mass set to 25 u, melted the middle of the stack at 5000 K, held it at 3200 K for 4.5 ps, cooled it to 1400 K in 9 ps and then to 100 K, and relaxed it. r²SCAN at 500 eV (PAW, Γ point, dipole correction) then relaxed it for up to 12 steps, towards 0.12 eV/Å. Atoms tagged 0 stayed where the potentials put them, and those tagged 2 moved as one body. The undoped stacks' and crystalline oxides' values were calculated beforehand in the DFT code, with the same PAW files. A threshold shift is the vacuum step of a blank, which is the same stack with a layer of HfO₂, less this stack's.", "check_against_measurements": "This method missed its check: for six elements, differences between mean shifts were 0.32 V off, where 0.25 was allowed and predicting no change gives 0.44. That supports a large change's direction, and not its size. The other quantities are unchecked. No measured shift was compared for Ce. No measured shift was compared for Nb.", "limits": "There is no silicon channel, gate metal or fixed charge, and the layer was put at the interface by hand. The potentials have no explicit long-range electrostatics. PET-MAD's energies favour large dipoles more than r²SCAN's do, so it probably exaggerates differences between layers. The slab's free faces can set its gap. The melt's height is fixed by an assumed volume for each oxide, which the added thickness mostly repeats.", "note": "This is one small glass. Its step scatters from glass to glass by 0.6 to 1.2 V, depending on the layer, so only the mean of many is a prediction. A state's shares are as the DFT code divides it among the atoms, and another division would give other shares.", "zero_of_the_shifts": "The blank only adds HfO₂ to HfO₂, which should shift nothing, yet its vacuum step lies 0.26 ± 0.05 V from that of the stack with no layer, for an unknown cause. So the zero of these shifts is unsure by about that much, and those from the blank were mostly more negative than the measured ones.", "threshold_shift_of_all_cells_V": {"mean": -0.548, "standard_error": 0.058, "cells": 121, "mean_from_the_stack_with_no_layer": -0.285}, "r2SCAN": {"vacuum_step_hafnia_less_silica_eV": -1.184, "slab_gap_eV": 1.307, "highest_filled_state_shares": {"O": 0.95, "Si": 0.0, "Hf": 0.05, "Ce": 0.0, "Nb": 0.0}, "lowest_empty_state_shares": {"O": 0.03, "Si": 0.0, "Hf": 0.0, "Ce": 0.97, "Nb": 0.0}, "threshold_shift_V": -0.435, "largest_force_left_eV_per_angstrom": 0.104, "dopants": {"Ce": {"effective_coordination_number": 5.12, "oxygen_bond_angstrom": 2.263, "share_of_its_oxygens_on_Si": 0.52, "share_of_its_oxygens_on_Hf": 0.36}, "Nb": {"effective_coordination_number": 4.96, "oxygen_bond_angstrom": 1.937, "share_of_its_oxygens_on_Si": 0.55, "share_of_its_oxygens_on_Hf": 0.27}}, "Si_O_Si_bridges": 40, "oxygens_on_one_Si": 16, "O_O_bonds": 0}, "structure_from_the_learned_potentials": {"cell_angstrom": [10.5, 10.5, 30.0], "elements": "O O O O O O Si Si O Si Si O Si Si O O O Si O O O O O Si O Si O O O O O O Si O O Si Si Si O Si O O O O Si O O O Si O O Si Si Si O Si O O O Si O Si O O O Si O O O Si O O O Hf O Hf O O Hf O O O O O Hf Hf O O O O O O Hf O Hf O O O O Hf O O O O O O Hf Hf Hf Hf O O Hf O O O Hf Hf O O O Hf O O O Hf Hf Hf O Hf O O O Hf Hf O O Hf O O O O O Hf Ce O O O O O Ce Ce O O O O O O O O Nb O Ce O O Nb Ce Ce O", "tags": "0100101101011100000011111000011001011101100101010000111000100011111111112112211222121222121121121111222111121211222221222121222221211211121121111111111111111111111111111", "positions_angstrom": [[6.141, 8.973, 7.569], [2.05, 3.623, 13.111], [9.391, 1.949, 9.329], [10.166, 5.298, 6.523], [0.725, 7.709, 10.194], [6.963, 2.756, 8.682], [8.33, 3.215, 9.446], [10.027, 0.967, 15.366], [1.742, 6.793, 5.751], [4.78, 8.682, 10.613], [8.683, 5.002, 7.129], [9.088, 0.491, 11.393], [8.658, 3.481, 12.416], [10.392, 7.83, 11.606], [5.403, 3.307, 6.724], [3.148, 7.397, 7.928], [1.824, 9.548, 8.252], [3.17, 6.574, 6.523], [3.683, 3.306, 8.702], [4.172, 9.455, 9.318], [3.326, 9.795, 17.224], [9.48, 2.45, 15.856], [8.693, 4.787, 13.355], [3.719, 3.233, 10.382], [4.188, 9.243, 12.008], [0.199, 6.823, 6.273], [8.494, 9.266, 6.845], [4.538, 7.1, 5.795], [6.724, 8.22, 5.274], [6.278, 10.194, 13.494], [0.22, 6.836, 12.851], [7.877, 6.436, 6.908], [0.592, 8.653, 8.839], [2.106, 3.173, 10.627], [10.077, 9.801, 9.323], [9.042, 0.427, 9.779], [10.341, 7.256, 14.407], [4.76, 9.537, 13.504], [7.638, 0.006, 9.083], [7.219, 7.404, 11.407], [8.507, 5.335, 19.16], [3.407, 5.007, 6.775], [8.854, 4.558, 8.703], [10.207, 3.191, 12.018], [5.357, 8.448, 6.212], [7.737, 2.422, 13.279], [4.016, 9.436, 6.554], [0.333, 9.262, 12.207], [8.147, 7.855, 6.063], [7.968, 3.675, 6.444], [6.979, 1.038, 6.736], [7.304, 10.127, 7.557], [2.878, 4.087, 14.413], [5.218, 5.795, 10.147], [1.703, 4.21, 15.552], [4.506, 4.257, 7.69], [0.11, 7.644, 7.675], [5.345, 5.358, 8.604], [6.407, 8.668, 10.756], [3.329, 9.028, 8.003], [9.567, 7.525, 5.295], [6.842, 2.643, 7.072], [7.926, 3.546, 10.963], [3.906, 0.271, 14.134], [4.356, 7.128, 10.45], [10.406, 0.288, 12.341], [4.404, 4.638, 10.909], [8.795, 7.692, 11.286], [6.754, 6.076, 10.591], [1.274, 2.813, 11.96], [6.651, 6.514, 15.62], [1.218, 1.185, 12.031], [10.277, 3.62, 24.724], [3.435, 9.449, 19.242], [1.082, 1.163, 15.911], [10.276, 10.31, 23.199], [5.026, 9.192, 22.912], [6.791, 5.334, 21.076], [4.996, 6.77, 20.574], [5.025, 6.47, 22.712], [5.026, 3.94, 22.902], [6.774, 3.621, 24.722], [10.245, 2.602, 20.945], [8.526, 9.195, 22.906], [4.956, 1.594, 20.561], [6.776, 5.059, 23.192], [10.278, 6.426, 24.664], [10.274, 1.177, 24.676], [6.745, 2.638, 20.864], [1.525, 9.19, 22.907], [10.228, 5.351, 21.079], [3.36, 5.342, 20.954], [1.525, 7.718, 24.296], [3.33, 0.135, 21.021], [3.514, 4.251, 18.99], [8.527, 3.945, 22.91], [1.492, 10.322, 19.222], [5.066, 8.19, 19.056], [8.525, 0.165, 19.032], [6.788, 9.275, 19.331], [5.034, 1.219, 22.715], [8.526, 6.473, 22.71], [3.273, 8.866, 24.726], [6.808, 0.065, 21.023], [3.121, 7.859, 20.569], [3.081, 2.606, 20.355], [6.802, 4.113, 19.362], [1.526, 2.471, 24.301], [8.493, 6.736, 20.623], [5.025, 7.719, 24.299], [9.056, 8.271, 14.387], [7.188, 3.764, 17.067], [10.278, 5.057, 23.193], [3.276, 6.424, 24.668], [1.53, 6.467, 22.71], [10.274, 8.868, 24.723], [3.276, 10.304, 23.198], [10.239, 9.198, 19.451], [6.775, 6.427, 24.667], [6.776, 8.868, 24.725], [8.527, 1.225, 22.715], [1.439, 1.391, 20.54], [1.528, 3.938, 22.906], [9.941, 0.654, 13.823], [3.277, 3.618, 24.723], [3.277, 5.056, 23.193], [8.525, 7.723, 24.294], [5.027, 2.473, 24.297], [3.278, 1.176, 24.667], [8.481, 1.445, 20.652], [1.522, 1.218, 22.718], [9.87, 6.046, 15.421], [6.77, 7.85, 20.858], [6.776, 10.31, 23.2], [10.116, 4.04, 19.46], [10.194, 0.047, 21.05], [10.375, 4.377, 17.365], [8.526, 2.472, 24.301], [5.092, 0.256, 19.071], [8.525, 8.126, 19.058], [6.78, 1.178, 24.675], [1.479, 4.975, 19.27], [6.023, 1.361, 15.789], [1.505, 6.599, 20.552], [3.763, 0.97, 16.238], [10.307, 7.86, 20.925], [9.001, 10.493, 16.135], [3.927, 2.881, 14.723], [0.674, 2.31, 18.685], [1.057, 7.689, 18.721], [7.278, 8.944, 15.273], [1.389, 6.323, 16.877], [6.793, 9.562, 17.199], [8.438, 2.752, 19.034], [6.089, 4.477, 14.008], [1.159, 7.73, 15.232], [3.648, 5.526, 14.304], [5.212, 5.429, 19.082], [4.535, 2.194, 11.367], [5.165, 2.918, 18.92], [5.498, 6.211, 14.211], [2.831, 2.802, 17.44], [8.196, 4.587, 15.423], [6.635, 7.124, 12.905], [4.891, 8.246, 14.478], [0.986, 2.896, 16.897], [7.543, 1.455, 17.211], [5.607, 2.069, 13.334], [3.167, 5.645, 17.467]]}, "structure_after_r2SCAN": {"cell_angstrom": [10.5, 10.5, 30.0], "elements": "O O O O O O Si Si O Si Si O Si Si O O O Si O O O O O Si O Si O O O O O O Si O O Si Si Si O Si O O O O Si O O O Si O O Si Si Si O Si O O O Si O Si O O O Si O O O Si O O O Hf O Hf O O Hf O O O O O Hf Hf O O O O O O Hf O Hf O O O O Hf O O O O O O Hf Hf Hf Hf O O Hf O O O Hf Hf O O O Hf O O O Hf Hf Hf O Hf O O O Hf Hf O O Hf O O O O O Hf Ce O O O O O Ce Ce O O O O O O O O Nb O Ce O O Nb Ce Ce O", "tags": "0100101101011100000011111000011001011101100101010000111000100011111111112112211222121222121121121111222111121211222221222121222221211211121121111111111111111111111111111", "positions_angstrom": [[6.141, 8.973, 7.569], [2.038, 3.658, 13.056], [9.391, 1.949, 9.329], [10.166, 5.298, 6.523], [0.719, 7.708, 10.188], [6.963, 2.756, 8.682], [8.33, 3.214, 9.439], [9.921, 1.042, 15.32], [1.742, 6.793, 5.751], [4.732, 8.693, 10.627], [8.683, 5.002, 7.129], [9.062, 0.49, 11.382], [8.615, 3.522, 12.404], [10.356, 7.87, 11.569], [5.403, 3.307, 6.724], [3.148, 7.397, 7.928], [1.824, 9.548, 8.252], [3.17, 6.574, 6.523], [3.683, 3.306, 8.702], [4.172, 9.455, 9.318], [3.022, 9.922, 17.116], [9.336, 2.532, 15.764], [8.634, 4.847, 13.315], [3.672, 3.254, 10.37], [4.068, 9.273, 11.983], [0.199, 6.823, 6.273], [8.494, 9.266, 6.845], [4.538, 7.1, 5.795], [6.724, 8.22, 5.274], [6.11, 10.293, 13.434], [0.126, 6.893, 12.839], [7.877, 6.436, 6.908], [0.592, 8.653, 8.839], [2.053, 3.236, 10.583], [10.077, 9.801, 9.323], [9.039, 0.426, 9.769], [10.198, 7.448, 14.33], [4.596, 9.626, 13.474], [7.638, 0.006, 9.083], [7.187, 7.451, 11.394], [8.249, 5.511, 19.005], [3.407, 5.007, 6.775], [8.854, 4.558, 8.703], [10.171, 3.236, 12.028], [5.357, 8.448, 6.212], [7.673, 2.481, 13.262], [4.016, 9.436, 6.554], [0.333, 9.294, 12.178], [8.147, 7.855, 6.063], [7.968, 3.675, 6.444], [6.979, 1.038, 6.736], [7.304, 10.127, 7.557], [2.783, 4.186, 14.38], [5.205, 5.803, 10.145], [1.538, 4.352, 15.442], [4.506, 4.257, 7.69], [0.11, 7.644, 7.675], [5.345, 5.358, 8.604], [6.353, 8.712, 10.779], [3.329, 9.028, 8.003], [9.567, 7.525, 5.295], [6.842, 2.643, 7.072], [7.903, 3.561, 10.947], [3.753, 0.344, 14.139], [4.334, 7.129, 10.465], [10.393, 0.317, 12.308], [4.392, 4.639, 10.906], [8.758, 7.756, 11.236], [6.732, 6.108, 10.598], [1.235, 2.858, 11.919], [6.569, 6.668, 15.58], [1.189, 1.229, 11.979], [9.995, 3.81, 24.59], [3.144, 9.61, 19.146], [0.952, 1.282, 15.889], [9.993, 10.501, 23.065], [4.744, 9.382, 22.777], [6.536, 5.517, 20.939], [4.731, 6.946, 20.451], [4.743, 6.66, 22.578], [4.744, 4.131, 22.768], [6.492, 3.811, 24.587], [9.984, 2.795, 20.814], [8.243, 9.386, 22.772], [4.696, 1.757, 20.421], [6.493, 5.249, 23.058], [9.996, 6.617, 24.53], [9.991, 1.367, 24.542], [6.483, 2.82, 20.729], [1.242, 9.381, 22.773], [9.96, 5.531, 20.93], [3.082, 5.523, 20.814], [1.243, 7.908, 24.162], [3.072, 0.314, 20.887], [3.27, 4.42, 18.876], [8.244, 4.136, 22.776], [1.219, 10.508, 19.114], [4.788, 8.373, 18.943], [8.233, 0.352, 18.905], [6.508, 9.444, 19.206], [4.751, 1.41, 22.581], [8.243, 6.663, 22.575], [2.99, 9.057, 24.592], [6.499, 0.254, 20.87], [2.852, 8.036, 20.467], [2.818, 2.779, 20.234], [6.541, 4.284, 19.242], [1.243, 2.662, 24.166], [8.226, 6.909, 20.487], [4.743, 7.91, 24.164], [8.929, 8.467, 14.22], [6.983, 3.843, 16.948], [9.996, 5.247, 23.058], [2.994, 6.614, 24.534], [1.248, 6.658, 22.576], [9.992, 9.058, 24.589], [2.993, 10.495, 23.064], [9.981, 9.37, 19.335], [6.493, 6.617, 24.533], [6.494, 9.059, 24.59], [8.244, 1.416, 22.581], [1.175, 1.582, 20.426], [1.245, 4.129, 22.772], [9.922, 0.708, 13.784], [2.995, 3.808, 24.589], [2.994, 5.247, 23.059], [8.243, 7.913, 24.16], [4.745, 2.663, 24.163], [2.996, 1.366, 24.533], [8.219, 1.631, 20.536], [1.24, 1.409, 22.584], [9.671, 6.303, 15.382], [6.506, 8.031, 20.717], [6.494, 10.501, 23.066], [9.859, 4.223, 19.32], [9.908, 0.233, 20.912], [10.115, 4.516, 17.194], [8.244, 2.663, 24.167], [4.79, 0.444, 18.876], [8.264, 8.309, 18.927], [6.498, 1.368, 24.541], [1.217, 5.167, 19.105], [5.91, 1.479, 15.638], [1.241, 6.774, 20.429], [3.642, 1.1, 16.245], [10.043, 8.043, 20.798], [8.88, 10.577, 16.085], [3.828, 2.992, 14.754], [0.441, 2.498, 18.572], [0.83, 7.878, 18.61], [7.138, 9.053, 15.182], [1.188, 6.51, 16.795], [6.565, 9.725, 17.066], [8.2, 2.925, 18.919], [6.029, 4.584, 14.022], [0.986, 7.952, 15.175], [3.563, 5.613, 14.235], [4.964, 5.602, 18.966], [4.445, 2.198, 11.361], [4.911, 3.086, 18.789], [5.408, 6.308, 14.18], [2.622, 2.938, 17.358], [8.111, 4.746, 15.386], [6.593, 7.186, 12.898], [4.779, 8.329, 14.438], [0.794, 3.053, 16.788], [7.415, 1.616, 17.098], [5.521, 2.142, 13.337], [2.963, 5.764, 17.331]]}, "run_times": ["melt and quench of 2 cells with the learned potential PET-MAD, 64 runs (169 atoms): 2,095 to 5,695 s each on 4 vCPUs (AMD EPYC, Intel Xeon).", "r²SCAN relaxation, 127 runs (169 atoms): 546 to 6,864 s each on 16 vCPUs (AMD EPYC, Intel Xeon).", "HSE06 single point, 4 runs (169 atoms): 672 to 1,962 s each on 16 vCPUs (AMD EPYC, Intel Xeon).", "r²SCAN relaxation, with no result as it passed its time limit: 21,604 s on 16 vCPUs (Intel Xeon)."]}